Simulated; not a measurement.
{"formula": "C7H10N2O6", "space_group": "C2/c", "property": "Bader charges", "method": {"name": "r²SCAN+rVV10, with Bader's analysis of the density", "program": "our DFT code", "known_error": "In our tests on over 100 crystals, our DFT code's and VASP's mean charges of an element differed by 0.01 e in the median, and by about 0.3 e at most, in perchlorates, where our DFT code's match a calculation with all the electrons."}, "notes": ["Sites are numbered by element in the order of the structure's list, and are given only where an element's atoms differ by 0.05 e or more.", "A Bader charge is not an oxidation state: in a salt it's usually smaller, and in an alloy it also counts how the atoms share the space.", "Our own script averages the atoms' charges, and gives any maximum of the density on a bond between two like atoms of a non-metal or metalloid to those atoms.", "The remaining notes are on the crystal's structure and ground state.", "In a crystal of molecules, the gap in r²SCAN+rVV10 was typically 35 to 45% narrower than by G₀W₀ in our tests."], "values": {"mean_charges_e": {"C": 1.03, "H": 0.3, "O": -1.25, "N": -1.33}, "charges_of_unlike_sites_e": {"C1": -0.05, "C2": 1.53, "C3": 1.73, "C4": 0.37, "H1": 0.66, "H2": 0.13, "H3": 0.51, "H4": 0.09, "H5": 0.09}, "mean_basin_volumes_Å3": {"C": 6.1, "H": 3.9, "O": 15.9, "N": 12.5}}, "structure": {"cell": {"a": 14.577, "b": 4.711, "c": 12.981, "beta": 114.82}, "sites": [["C", "4e", 0, 0.0741, 0.25], ["C", "8f", 0.0884, 0.1071, 0.7587], ["C", "8f", 0.1451, 0.3865, 0.0335], ["C", "8f", 0.2336, 0.2875, 0.1384], ["H", "8f", 0.0091, 0.2745, 0.9345], ["H", "8f", 0.0208, 0.2108, 0.3245], ["H", "8f", 0.1823, 0.1005, 0.4029], ["H", "8f", 0.2137, 0.3088, 0.2103], ["H", "8f", 0.2452, 0.0614, 0.1283], ["O", "8f", 0.0651, 0.2296, 0.0119], ["O", "8f", 0.0803, 0.2957, 0.6881], ["O", "8f", 0.1498, 0.4145, 0.4757], ["N", "8f", 0.1771, -0.0512, 0.3449]], "relaxed_in": "r²SCAN+rVV10", "starting_structure": "a measured one from the Crystallography Open Database"}, "ground_state": {"method": "r²SCAN+rVV10", "program": "our DFT code", "energy_above_hull_meV_per_atom": 139, "magnetic_order": "none"}, "notes_on_the_results": {"notes": ["The remaining notes are on the crystal's structure and ground state.", "Its volume ends 9% smaller and its cell's c ends 9% shorter than in the measured structure from which it began. The calculation leaves out thermal and zero-point expansion."]}, "run_times": {"this_property": ["Our DFT code, r²SCAN+rVV10 single point with Bader charges (50 atoms, 120 k-points): 20 s on 16 vCPUs (Intel Xeon)."]}}